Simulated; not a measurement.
{"formula": "Sr2TaVO6", "space_group": "I4/m", "property": "refractive index and optical absorption", "method": {"name": "r²SCAN+U by independent particles, moved to HSE06's gap, without excitons, local fields, phonons or spin–orbit coupling", "program": "dft", "known_error": "We have no test on magnets, and in our tests on 54 other crystals with direct gaps over 1.2 eV, it missed the refractive index measured below the gap by 3% on average."}, "notes": ["HSE06 can hold up moments and open a false gap in a compound that is really a metal, as many with one d electron or a mixed valence are.", "The onsets share the error of HSE06's gap. In our tests on seven magnetic oxides of Ti or V, HSE06's gap was 0.9 to 2.2 eV wider than the measured one.", "The remaining notes are on the crystal's structure and ground state.", "In our tests on oxides, the gap in r²SCAN with a U missed measured ones by 0.5 eV on average, and was about as often too wide as too narrow.", "r²SCAN+U can choose the wrong magnetic order, or give one to a crystal that really has none.", "With a U, an order of the d orbitals can distort a crystal far more than it really does."], "caution": "Some of these results are doubtful; see the notes after them.", "values": {"refractive_index_at_long_wavelengths": 2.11, "electronic_permittivity": 4.44, "refractive_index_at_589_nm": 2.17, "refractive_index_at_589_nm_by_polarisation": {"across c": 2.18, "along c": 2.16}, "birefringence_at_long_wavelengths": 0.014, "birefringence_at_589_nm": 0.014, "abbe_number": null, "onset_of_direct_absorption_at_1_per_μm_eV": 4.15, "onset_above_band_gap_eV": 2.1, "onset_of_direct_absorption_at_10_per_μm_eV": 4.27, "direct_absorption_at_589_nm_per_μm": 0, "efficiency_of_an_ideal_solar_cell_0.5_μm_thick_by_direct_absorption_percent": 0.4}, "structure": {"cell": {"a": 5.548, "c": 8.092}, "sites": [["Sr", "4d", 0, 0.5, 0.25], ["Ta", "2a", 0, 0, 0], ["V", "2b", 0, 0, 0.5], ["O", "4e", 0, 0, 0.2447], ["O", "8h", 0.2141, 0.2861, 0]], "relaxed_in": "r²SCAN+U (U = 1 eV on V)", "starting_structure": "a calculated one from the Materials Project"}, "ground_state": {"method": "r²SCAN+U", "program": "dft", "energy_above_hull_meV_per_atom": 0, "magnetic_order": "antiferromagnetic"}, "notes_on_the_results": {"notes": ["Every transition is moved up by 1.27 eV, which makes the least direct gap 2.12 eV, as in HSE06. The band gap in HSE06 is 2.06 eV, and without phonons nothing is absorbed between the two.", "The transition across r²SCAN+U's least direct gap is forbidden or nearly so: its Kane energy 2|p|²/m is under 0.01 eV. The first transition at that point whose mean Kane energy is 1 eV or more lies 2.18 eV higher.", "Direct absorption that is under 1 per μm, but can still matter in a thick piece, begins at the least direct gap of 2.12 eV.", "The polarisations' onsets lie close together: their spread, from where one reaches 1 per μm to where all do, is 0.07 eV.", "Up to 9 eV, the mean ε₂, smoothed by 0.1 eV, has peaks of 5.8 at 4.4 eV, 1.6 at 5.5 eV and 6.9 at 7.3 eV.", "The mean index rises by 0.0506 from 656 to 486 nm, for an Abbe number of 23.1, which doesn't count, since the crystal absorbs at or near those wavelengths.", "Sunlight (AM1.5G) offers 13.3 mA/cm² above the band gap of 2.06 eV, of which a film 500 nm thick on a mirror, with no reflection at its front, absorbs 0.3 by direct transitions. With only the radiative loss of a perfect absorber with that gap, a film's efficiency would be 0.4%. That is as uncertain as the absorption near the edge.", "The shift exceeds the gap that it corrects, so the strength of the absorption near the edge is uncertain. Where that absorption is strong, the index is uncertain too, even at long wavelengths. In a magnet one shift for all transitions is crude, and those within an ion's own shell, which colour many such crystals, are missing.", "The remaining notes are on the crystal's structure and ground state.", "The crystal's relaxation began in space group I4/mmm with 10 atoms in the primitive cell, and didn't keep that symmetry."]}, "run_times": {"this_property": ["HSE06 single point with band energies (20 atoms, 36 k-points, bands at 9 k-points, spin-polarised): 38 s on 16 vCPUs (AMD EPYC).", "r²SCAN+U single point with independent-particle optics (20 atoms, 192 k-points, 178 bands, k·p interpolation between the k-points, spin-polarised): 2.4 min on 16 vCPUs (Intel Xeon).", "r²SCAN+U single point with independent-particle optics (20 atoms, 192 k-points, 1 k-point for the optics, 66 empty bands, spin-polarised): 98 s on 16 vCPUs (AMD EPYC).", "Together these used 75 vCPU-minutes."]}}